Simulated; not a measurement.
{"formula": "Sc6WO12", "space_group": "R-3", "property": "core-level binding energy in X-ray photoemission", "of": {"line": "O 1s"}, "method": {"name": "HSE06 without the valence electrons' spin–orbit coupling, with a core electron taken out of one atom in a supercell of 57 atoms, and the valence electrons relaxed (ΔSCF)", "program": "dft", "known_error": "In our tests without moments, this calculation in HSE06 missed 25 measured lines of B to Ti by 0.45 eV on average, mostly on the low side."}, "notes": ["The hole leaves the supercell charged. The DFT code adds 0.49 eV for its periodic images, with the electrons' permittivity of 4.7 to 4.9 that it gives in r²SCAN.", "Counted from the valence band's top, an energy tells as much of that top as of the atom's charge, and a spectrum that is counted from the Fermi level would lie higher.", "The sites of O are numbered as the structure lists them, and a value without a site is the mean over its atoms.", "The energies are the calculation's own, with no measured line to set their scale. In the supercell, the DFT code's search for a lower state of the electrons was off. Satellites, vibrations and surfaces are left out.", "The remaining notes are on the crystal's structure and ground state.", "In a wide-gap oxide of Ti, V, Nb, Ta, Mo or W, the gap in r²SCAN is typically 0 to 15% below the measured edge of absorption, by our tests."], "structure": {"cell": {"a": 9.242, "c": 8.728}, "sites": [["Sc", "18f", 0.0331, 0.2498, 0.639], ["W", "3a", 0, 0, 0], ["O", "18f", 0.0243, 0.1847, 0.8796], ["O", "18f", 0.0242, 0.2169, 0.3945]], "relaxed_in": "r²SCAN", "starting_structure": "a calculated one from the Materials Cloud three-dimensional crystals database, as copied in the data set Massive Atomic Diversity"}, "values": {"binding_energy_from_the_valence_band_top_eV": 526.25, "binding_energy_from_the_valence_band_top_by_site_eV": {"O1": 526.43, "O2": 526.07}, "counted_from": "the valence band's top"}, "ground_state": {"method": "r²SCAN", "program": "dft", "energy_above_hull_meV_per_atom": 0, "magnetic_order": "none"}, "notes_on_the_results": {"notes": ["The same calculation in plain r²SCAN gives a mean of 527.62 eV. Part of that difference is the core's own, and alike in all of the element's crystals."]}, "run_times": {"this_property": ["HSE06 single point (19 atoms, 27 k-points): 21 s on 16 vCPUs (AMD EPYC).", "r²SCAN DFPT permittivity and Born charges with their ground state (19 atoms, 54 k-points, 96-point k-mesh for the field's response in a reduced basis): 1.9 min on 16 vCPUs (AMD EPYC).", "pydefect, image-charge correction: 2 s on 4 vCPUs (AMD EPYC).", "HSE06 ΔSCF core-level binding energy from a ground state and a spin-polarised core-hole run, 2 runs (57 atoms, 9 k-points): 18 to 24 min each on 16 vCPUs (AMD EPYC).", "r²SCAN single point (19 atoms, 27 k-points): 3 s on 4 vCPUs (AMD EPYC).", "r²SCAN ΔSCF core-level binding energy from a ground state and a spin-polarised core-hole run, 2 runs (57 atoms, 9 k-points): 33 to 34 s each on 16 vCPUs (AMD EPYC).", "Together these used 12 vCPU-hours."]}}